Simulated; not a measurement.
{"formula": "NaCa2ScBr8", "space_group": "P2/m", "property": "electric field gradients and quadrupole couplings", "method": {"name": "r²SCAN+rVV10", "program": "dft", "known_error": "In our tests on 74 crystals, 83 quadrupole couplings of various elements lay typically 10% from the measured ones, and within 25% four times in five, though small ones can be far off."}, "notes": ["The gradients are for atoms at rest. Vzz is the tensor's principal value of largest size. A coupling is the size of eQVzz/h, for the isotope's tabulated quadrupole moment Q (Stone, IAEA, INDC(NDS)-0833, 2021). A site's number counts its element's sites in the structure's order.", "The remaining notes are on the crystal's structure and ground state.", "The gap of a halide in r²SCAN+rVV10 is typically 25 to 35% too narrow, by our tests."], "values": {"sites": {"Na": {"Vzz_1e21_V_per_m2": -0.52, "asymmetry": 0.78, "isotope": "23Na", "quadrupole_coupling_size_MHz": 1.3, "highest_NQR_line_MHz": 0.715}, "Ca": {"Vzz_1e21_V_per_m2": 0.81, "asymmetry": 0.54, "isotope": "43Ca", "quadrupole_coupling_size_MHz": 0.804, "highest_NQR_line_MHz": 0.167}, "Sc": {"Vzz_1e21_V_per_m2": 1.98, "asymmetry": 0.0, "isotope": "45Sc", "quadrupole_coupling_size_MHz": 10.5, "highest_NQR_line_MHz": 2.25}, "Br1": {"Vzz_1e21_V_per_m2": -7.73, "asymmetry": 0.06, "Vzz_axis": "at 84° to its shortest bond (to Ca)", "isotope": "79Br", "quadrupole_coupling_size_MHz": 57.7, "highest_NQR_line_MHz": 28.9}, "Br2": {"Vzz_1e21_V_per_m2": 16.4, "asymmetry": 0.75, "Vzz_axis": "towards a neighbouring Sc", "isotope": "79Br", "quadrupole_coupling_size_MHz": 122, "highest_NQR_line_MHz": 66.5}, "Br3": {"Vzz_1e21_V_per_m2": 14.4, "asymmetry": 0.55, "Vzz_axis": "towards a neighbouring Sc", "isotope": "79Br", "quadrupole_coupling_size_MHz": 108, "highest_NQR_line_MHz": 56.5}}}, "structure": {"cell": {"a": 6.369, "b": 8.469, "c": 6.769, "beta": 90.1}, "sites": [["Na", "1a", 0, 0, 0], ["Ca", "2l", 0.5, 0.247, 0.5], ["Sc", "1b", 0, 0.5, 0], ["Br", "2m", 0.2574, 0, 0.3407], ["Br", "2n", 0.2423, 0.5, 0.3297], ["Br", "4o", 0.2357, 0.2754, 0.848]], "relaxed_in": "r²SCAN+rVV10", "starting_structure": "a calculated one from the Alexandria database"}, "ground_state": {"method": "r²SCAN+rVV10", "program": "dft", "energy_above_hull_meV_per_atom": 33, "magnetic_order": "none"}, "notes_on_the_results": {"notes": ["By Löwdin's projections, Br1's p orbital along the axis of Vzz holds 1.90 electrons, and the two across it 1.83 each on average; Br2's p orbital along the axis of Vzz holds 1.74 electrons, and the two across it 1.87 each on average; Br3's p orbital along the axis of Vzz holds 1.75 electrons, and the two across it 1.88 each on average. These counts move charge from anions to cations, so they compare only between sites with like neighbours, and to about 0.03 electron. In our tests an imbalance of under 0.2 electron followed the gradient poorly."]}, "run_times": {"this_property": ["r²SCAN+rVV10 single point with electric field gradients (12 atoms, 108 k-points): 13 s on 16 vCPUs (Intel Xeon).", "r²SCAN+rVV10 single point (12 atoms, 108 k-points): 6 s on 16 vCPUs (AMD EPYC).", "Together these used 5.1 vCPU-minutes."]}}